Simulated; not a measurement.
{"fragment": "Al(CH3)3", "formula": "AlC3H9", "face": "D0₂₃-ZrAl₃(110)", "about": "Part of a network of reactions for the thermal atomic layer deposition of ZrAl3 on itself. The slab was cut from the crystal at rev-vdW-DF2's lattice (a = 4.007, c = 17.296 Å), and is 8.6 Å thick, with its lowest 57% of atoms held and Al outermost. In rev-vdW-DF2 it had the lowest surface energy of 26 endings of 5 low-index faces that aren't polar, each in its smallest cell, at chemical potentials midway between those of the film's equilibria with its two neighbouring solids. In rev-vdW-DF2's tests of this slab with Cl, CO and an adatom, a finer k-mesh than the energies' moved an energy of adsorption by up to 0.03 eV (1.9%), a wider cell (where the site was the same) by 0.01 eV (0.7%), and more held layers by 0.05 eV (3.6%), where the percentages are of those energies' mean size. The film is taken to be this form of the crystal, though it may grow in another, or be amorphous.", "method": "Plane-wave PAW DFT. rev-vdW-DF2 made the structures and vibrations, from starts that learned potentials proposed, and r²SCAN+rVV10, optB88-vdW and RPBE are single points on those structures. optB88-vdW is close kin to rev-vdW-DF2, so their agreement shows little, and RPBE has no dispersion, so it binds large fragments too weakly. A star marks what is adsorbed. Each fragment is alone in its cell on a clean face, where a film that grows is crowded and rough. Energies are electronic, with no zero-point energy unless they say so. The slab is Al66Zr18, with its lowest 48 atoms held, in a cell of 1.47 nm² by 25 Å, with a dipole correction. Its k-mesh is 2×2 shifted for structures and 3×3 shifted for energies, which are extrapolated from a Gaussian smearing of 0.2 eV. Each energy had a search for lower electronic states. rev-vdW-DF2's also tested for a magnet, and the other methods have spin only where it found one. Free molecules and solids were relaxed in rev-vdW-DF2 too, in cells and meshes of their own, and each method has one cutoff for them and the slab. Atoms count as bonded within 1.22 times the sum of their covalent radii plus 0.1 Å, and hollows of different stacking aren't told apart. Wavenumbers are with the slab held still, so by the reduced mass the stretch of a bond to one of its atoms is too low, by up to about half where that atom is much the lighter.", "search": "The learned potential PET-MAD relaxed 112 starts, which were made by bringing the free molecule down onto the face, and as that could put its centre on the slab, 48 more that were docked. It then tried 64 changes to the lowest. Another learned potential relaxed 144 more starts. DFT relaxed 5 of the proposed structures.", "known_errors": ["Against 9 binding energies of H, O and small molecules on Ru, Rh and Ir, derived from measurements, the mean absolute error was 0.33 eV (29% of the mean size) in rev-vdW-DF2, 0.49 (43%) in r²SCAN+rVV10, 0.33 (29%) in optB88-vdW and 0.29 (25%) in RPBE. In rev-vdW-DF2, all of them were too strong. RPBE's error is mostly that of NH₃ and two alkanes, which it binds too weakly or not at all. In rev-vdW-DF2, 7 differences between them of over 0.2 eV (0.61 on average) were 25% off, and 100% had the right sign. So rev-vdW-DF2 missed our pass mark (0.2 eV and 25%, with differences under 50% off and 85% right in sign). Trends between faces are barely tested. No measured case had a halogen, a precursor or a large ligand, or was on Mo or a compound.", "In all 26 whole reactions that were checked against tabulated enthalpies (of metal halides, carbonyls and RuO₄), all four methods put the way from the gaseous precursor to the film too far uphill, by a mean 1.6 to 1.9 eV a molecule (47% to 57% of the mean size). Their spread doesn't show this error, and how it's shared among the steps is unknown.", "A random 75 early fragments were searched again, about three times as hard and from another seed. In rev-vdW-DF2 that found a state over 0.1 eV lower (3% of a mean formation energy) in 6 of them, by at most 0.8 eV. The larger ones among them had had about 50 to 65 starts on PET-MAD, where later ones have 112."], "first_starts_that_became_something_else_on_PET-MAD": {"Al(CH3)2* + CH3*": 23}, "adsorption_energy_eV": {"reaction": "Al(CH3)3(g) → Al(CH3)3*", "rev-vdW-DF2": -1.23, "r²SCAN+rVV10": -1.44, "optB88-vdW": -1.17, "RPBE": -0.35, "range": "1.09 eV, 104% of their mean size (0.27 eV without RPBE)", "signs": "agree"}, "formation_energy_eV": {"reaction": "Al(solid) + 3 CH4(g) → Al(CH3)3* + 1.5 H2(g)", "rev-vdW-DF2": 0.78, "r²SCAN+rVV10": 0.74, "optB88-vdW": 0.65, "RPBE": 1.75, "range": "1.10 eV, 112% of their mean size (0.13 eV without RPBE)", "signs": "agree"}, "desorption": {"about": "Whole, by detailed balance with an ideal gas, assuming that every collision sticks with no barrier, on 15 sites a nm². It may react sooner. The adsorbate's atoms vibrate harmonically on a rigid slab, with imaginary modes and those under 50 cm⁻¹ raised to that, which understates the entropy of what is loosely bound.", "°C": [200, 300, 400], "rev-vdW-DF2_zero_point_change_on_adsorbing_eV": 0.03, "free_energy_of_adsorption_at_10_Pa_eV": {"rev-vdW-DF2": [0.18, 0.46, 0.74], "r²SCAN+rVV10": [-0.04, 0.25, 0.52], "optB88-vdW": [0.23, 0.51, 0.79]}, "log10_rate_constant_per_s": {"rev-vdW-DF2": [5.9, 8.0, 9.4], "r²SCAN+rVV10": [3.6, 6.1, 7.8], "optB88-vdW": [6.4, 8.4, 9.8], "range": [2.8, 2.3, 2.0]}, "unbound_at_this_structure_or_too_weakly_bound_for_a_rate_in": ["RPBE"]}, "in_rev-vdW-DF2": {"bonded": "Al to 2 Al and 1 Zr; C to 1 Al (×2)", "bonds_to_the_slab_Å": {"Al1–Al(s)": [2.61, 2.61], "Al1–Zr(s)": [2.99], "C6–Al(s)": [2.18], "C10–Al(s)": [2.18]}, "own_bonds_Å": {"Al1–C2": 1.97, "Al1–C6": 2.24, "Al1–C10": 2.25}, "bader_charge_e": -1.06, "bader_charges_e": {"Al1": 1.31, "C2": -0.69, "C6": -0.86, "C10": -0.86}, "work_function_eV": {"clean": 4.21, "with_it": 3.95}, "d_band_centre_of_the_bonded_atoms_when_clean_eV": 1.24, "largest_move_of_a_slab_atom_Å": 0.12, "wavenumbers_cm-1": "62 89 103 111 131 149 157 177 194 217 249 289 370 379 499 542 620 621 660 662 666 1179 1181 1207 1376 1381 1387 1396 1396 1407 2910 2911 2913 2953 2961 2987 2990 2997 3001", "poses_and_their_eV_above_it_on_the_structures_mesh": [["Al to 2 Al and 1 Zr; C to 1 Al (×2)", 0.0], ["Al to 2 Al and 1 Zr; C to 1 Al (×2)", 0.12], ["Al to 2 Al; C to 1 Al", 0.36]], "structure_Å": "Al1 0.00 0.00 1.50; C2 -0.98 0.94 2.93; H3 -2.06 0.77 2.84; H4 -0.67 0.62 3.94; H5 -0.82 2.03 2.86; C6 -0.20 -2.11 2.24; H7 0.20 -3.14 2.22; H8 0.30 -1.69 3.13; H9 -1.27 -2.19 2.46; C10 2.11 0.26 2.24; H11 1.68 -0.22 3.14; H12 2.18 1.34 2.44; H13 3.14 -0.14 2.23; Zr(s) -0.31 0.31 -1.46; Al(s) 2.20 -0.14 0.09; Al(s) 0.19 -2.19 0.09"}, "doubts": ["Some of these results are doubtful; see the notes after them."], "notes_on_the_results": {"doubts": ["In DFT 1 of its 5 starts didn't stay whole, and the lowest of those became Al(CH3)* + 2 CH3*, so this minimum may be a high and short-lived one, whose energy is no guide to how strongly the face binds it."]}, "run_times": ["a search for a fragment's poses with the learned potential PET-MAD (97 atoms): 1,064 s on 16 vCPUs (AMD EPYC).", "relaxations with a learned potential, and not DFT (97 atoms): 27 s on one shared H100.", "rev-vdW-DF2 relaxation of a slab, 6 runs (84 to 97 atoms): 34 to 251 s each on 16 vCPUs (AMD EPYC, Intel Xeon).", "rev-vdW-DF2 single point on a slab, with a search for lower electronic states, 3 runs (84 to 97 atoms): 63 to 275 s each on 16 vCPUs (AMD EPYC, Intel Xeon).", "r²SCAN+rVV10 single point on a slab, with a search for lower electronic states, 2 runs (84 to 97 atoms): 99 to 253 s each on 16 vCPUs (AMD EPYC, Intel Xeon).", "optB88-vdW single point on a slab, with a search for lower electronic states, 2 runs (84 to 97 atoms): 56 to 67 s each on 16 vCPUs (AMD EPYC, Intel Xeon).", "RPBE single point on a slab, with a search for lower electronic states, 2 runs (84 to 97 atoms): 31 to 87 s each on 16 vCPUs (AMD EPYC, Intel Xeon).", "rev-vdW-DF2 force constants of an adsorbate by finite differences in the DFT code, 3 runs (97 atoms): 310 to 936 s each on 16 vCPUs (AMD EPYC, Intel Xeon)."]}